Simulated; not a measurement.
{"formula": "In3PO4", "space_group": "P6_3", "property": "point defect", "of": {"defect": "Cd on In's site"}, "method": {"name": "r²SCAN supercell at one k-point, searched from several starting structures in PBEsol, corrected for its size, and set against HSE06's band edges", "program": "VASP 6.6.1, with our DFT code for the band edges and the permittivity, and pydefect 0.10.1 for the correction"}, "notes": ["Charges from +1 to −1 were calculated, in a supercell of 48 atoms whose images lie 9.6 Å apart. There, at one mean-value k-point, away from Γ, VASP relaxed twelve defect structures with PBEsol, and then, with r²SCAN, the best at each charge that the defect held. A relaxation stops, often at its first step in the second functional, once it is predicted to gain under 4 meV more in the first or 8 meV in the second, and that gain is counted. One that runs out of steps may have up to 50 meV left. The size correction (after Kumagai and Oba) uses a static permittivity of 19.4 to 19.8 by axis.", "The remaining notes are on the crystal's structure and ground state.", "The gap of an oxide of Zn, Cd, In or tetravalent Sn in r²SCAN is often half the real one."], "caution": "Some of these results are doubtful; see the notes after them.", "values": {"host_band_gap_eV": 1.18, "stable_charges": [0, -1], "further_charges_may_be_stable": true, "transition_levels": [{"charges": "0/-1", "above_valence_band_eV": 0.18, "below_conduction_band_eV": 1.0, "kind": "probably a shallow acceptor"}], "formation_energy_with_fermi_level_at_valence_band_top_eV": {"0": 0.93, "-1": 1.11}, "formation_energy_with_fermi_level_in_mid_gap_eV": 0.52, "growth_for_these_energies": {"favours_the_defect": "most", "chemical_potentials_from_elements_at_0_K_eV": {"Cd": 0.0, "In": 0.0}, "in_equilibrium_with": ["the phases into which the crystal would decompose, in its place", "elemental Cd", "elemental In"]}, "unpaired_electrons": {"0": 1, "-1": 0}}, "structure": {"cell": {"a": 8.324, "c": 4.835}, "sites": [["In", "6c", 0.0871, 0.351, 0], ["P", "2b", "1/3", "2/3", 0.5107], ["O", "2b", "1/3", "2/3", 0.1896], ["O", "6c", 0.1319, 0.5513, 0.6177]], "relaxed_in": "r²SCAN", "starting_structure": "a calculated one, made by putting other elements into a structure from the Materials Project or the Crystallography Open Database and relaxing it with the learned potential PET-OMat"}, "ground_state": {"method": "r²SCAN", "program": "our DFT code", "energy_above_hull_meV_per_atom": 51, "magnetic_order": "none"}, "notes_on_the_results": {"notes": ["Aligned by the mean electrostatic potential, HSE06's valence-band top lies 0.13 eV below r²SCAN's, and its conduction-band bottom 0.12 eV above r²SCAN's, whose gap is 0.93 eV with the supercell's settings. Unless it is said below, a deep level stays put while those edges move, so its depth changes by that edge's shift.", "At a charge of 0 the hole has a wide orbital made of the band's own states, so that hole's energy is counted from the valence-band top, and moves with it from r²SCAN to HSE06.", "At a charge of 0, with one unpaired electron, it has 3 O at 2.44 to 2.74 Å, where In had 3 O at 2.39 to 2.56 Å. At a charge of −1, it has 3 O at 2.87 to 3.32 Å and 4 In at 3.26 to 3.41 Å, where In had 3 O at 2.39 to 2.56 Å and 1 In at 3.58 Å, and lies 0.7 Å off the site.", "These energies put the crystal 51 meV per atom above its competing phases of other formulas, so it is taken as level with them, which narrows the chemical potentials' range or fixes them.", "The following capture's numbers are only for information, and aren't settled, since a carrier has a wide orbital, which so small a cell confines. At a charge of 0 the defect can capture an electron from the conduction-band bottom, which frees 1.00 eV. The atoms then move, by 6.6 amu^½ Å in mass-weighted distance, and give 0.35 eV to phonons, so the emission peaks at 0.65 eV. Of that relaxation, 0.17 eV is the correction for the cell's size, mostly for the ions' polarisation beyond it. The motion and its forces are only those within the cell. By the forces that set off that motion, the phonons' mean energy is 29 meV, and so the Huang–Rhys factor is 12. That makes the band 0.24 eV wide at half its height in the cold, and 0.33 eV at 300 K. The two states' parabolas cross 0.30 eV up, which is the classical barrier to capture without light. Any error in HSE06's gap passes into these energies.", "The charge +1 would be stable if its energy weren't taken to move with the valence-band top from r²SCAN to HSE06. In our runs HSE06 gave about two thirds of such defects a positive charge, so any level near that band may be wrong, and +1 may be stable.", "With the Fermi level at the valence-band top, the formation energy is 0.97 eV at a charge of +1. By these runs that charge is never stable, and in a larger cell the defect may not keep it.", "O₂ is taken as no richer than at 1000 K and 1 bar, and all else is at 0 K. With the Fermi level less than 0.08 eV below the conduction-band bottom its energy is below zero, so it would form until it had pushed the Fermi level back. No growth is in equilibrium with so unstable a crystal. Its own atoms' chemical potentials are on average 0.05 eV higher than those that are used, and one element's may be many times that, which would shift the formation energies, but not the levels.", "The level (0/−1) is probably shallow, since nearly all of its depth is the correction for the cell's size. Only the nearest neighbours are listed, so longer bonds may be left out."], "on_the_method": {"known_error": "Twenty donors' levels were 0.15 eV from measured ones on average, but the seven deeper than 0.1 eV were 0.4 off and the worst 1.4; formation energies were 0.5 eV off for Schottky and Frenkel pairs, nearly all in halides, and a like calculation of neutral oxygen vacancies was 0.8 eV off."}}, "run_times": {"this_property": ["Our DFT code, r²SCAN single point (16 atoms, 45 k-points): 10 s on 4 vCPUs (Intel Xeon).", "Our DFT code, HSE06 single point with band energies (16 atoms, 96 k-points, bands at 4 k-points): 3.0 min on 16 vCPUs (AMD EPYC).", "Our DFT code, r²SCAN single point with band energies (16 atoms, 96 k-points, bands at 4 k-points): 21 s on 4 vCPUs (AMD EPYC).", "Our DFT code, r²SCAN DFPT Γ-point phonons, permittivity and Born charges with their ground state (16 atoms, 96 k-points, further k-points of its own for the field's response): 85 s on 16 vCPUs (AMD EPYC).", "pydefect, finite-size charge corrections, 12 runs: 2 to 4 s each on 4 vCPUs, summing to 35 s.", "Its runs, timed or not, include those on the perfect crystal, and any on an element, but not those behind its hull of competing phases."]}}